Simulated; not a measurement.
{"material": "amorphous SiO₂/largely crystalline HfO₂ with an oxide layer of 75% Lu and 25% Sc", "family": "dipole layers between amorphous silica and largely crystalline hafnia", "design": {"dopant": "Sc", "codopant": "Lu", "share": 75}, "added_cations_1e14_per_cm2": {"Lu": 5.44, "Sc": 1.81}, "method": "Learned potentials made this structure. NEP89 quenched the two films, and PET-MAD relaxed them, and then, with every mass set to 25 u, melted the middle of the stack at 5000 K, held it at 3200 K for 4.5 ps, cooled it to 1400 K in 9 ps and then to 100 K, and relaxed it. r²SCAN at 500 eV (PAW, Γ point, dipole correction) then relaxed it for up to 12 steps, towards 0.12 eV/Å. Atoms tagged 0 stayed where the potentials put them, and those tagged 2 moved as one body. The undoped stacks' and crystalline oxides' values were calculated beforehand in the DFT code, with the same PAW files. A threshold shift is the vacuum step of a blank, which is the same stack with a layer of HfO₂, less this stack's.", "check_against_measurements": "This method missed its check: for six elements, differences between mean shifts were 0.32 V off, where 0.25 was allowed and predicting no change gives 0.44. That supports a large change's direction, and not its size. The other quantities are unchecked. No measured shift was compared for Lu. Measured with Sc alone, in other stacks: −0.05 V for a whole film of its oxide, with fixed charge taken out (Adachi et al., ECS Transactions 11(4), 157, 2007).", "limits": "There is no silicon channel, gate metal or fixed charge, and the layer was put at the interface by hand. The potentials have no explicit long-range electrostatics. PET-MAD's energies favour large dipoles more than r²SCAN's do, so it probably exaggerates differences between layers. The slab's free faces can set its gap. The melt's height is fixed by an assumed volume for each oxide, which the added thickness mostly repeats.", "note": "This is one small glass. Its step scatters from glass to glass by 0.6 to 1.2 V, depending on the layer, so only the mean of many is a prediction. A state's shares are as the DFT code divides it among the atoms, and another division would give other shares.", "zero_of_the_shifts": "The blank only adds HfO₂ to HfO₂, which should shift nothing, yet its vacuum step lies 0.26 ± 0.05 V from that of the stack with no layer, for an unknown cause. So the zero of these shifts is unsure by about that much, and those from the blank were mostly more negative than the measured ones. This layer's mean shift is negative from the blank and positive from the stack with no layer, so the calculation doesn't show which way it moves a threshold.", "threshold_shift_of_all_cells_V": {"mean": -0.256, "standard_error": 0.078, "cells": 124, "mean_from_the_stack_with_no_layer": 0.012}, "r2SCAN": {"vacuum_step_hafnia_less_silica_eV": -2.33, "slab_gap_eV": 3.625, "highest_filled_state_shares": {"O": 0.91, "Si": 0.03, "Hf": 0.0, "Lu": 0.05, "Sc": 0.0}, "lowest_empty_state_shares": {"O": 0.43, "Si": 0.0, "Hf": 0.56, "Lu": 0.0, "Sc": 0.0}, "threshold_shift_V": 1.239, "largest_force_left_eV_per_angstrom": 0.095, "dopants": {"Lu": {"effective_coordination_number": 5.28, "oxygen_bond_angstrom": 2.225, "share_of_its_oxygens_on_Si": 0.21, "share_of_its_oxygens_on_Hf": 0.86}, "Sc": {"effective_coordination_number": 5.19, "oxygen_bond_angstrom": 2.092, "share_of_its_oxygens_on_Si": 0.18, "share_of_its_oxygens_on_Hf": 0.82}}, "Si_O_Si_bridges": 42, "oxygens_on_one_Si": 12, "O_O_bonds": 0}, "structure_from_the_learned_potentials": {"cell_angstrom": [10.5, 10.5, 29.0], "elements": "O O O Si O O Si Si O O O O O O Si O O Si Si O O O Si O O Si Si Si Si O O O Si Si O O O O O O O O O Si O Si O O O O O O Si Si Si O Si O Si O Si O O Si O Si Si O O O O O O O Hf Hf O O O Hf O O O Hf O Hf Hf O O O O Hf O Hf O O Hf O Hf O Hf O O Hf O Hf O O O O O O Hf O O O O Hf Hf Hf O O O O O Hf O Hf O O O Hf Hf Hf O O Hf O Hf O O O O O Lu O Lu O O O Lu O Lu O O Sc Lu O O O O O Lu Sc", "tags": "01010100010011000111100111110000001010000111001100110011100000001111001121211112211112222111111121111222212212222111221122211112121121122122112111111111111111111111", "positions_angstrom": [[1.491, 1.993, 8.748], [2.305, 4.06, 10.332], [9.067, 2.102, 5.242], [6.181, 9.553, 10.698], [9.126, 8.83, 7.4], [2.856, 5.912, 12.087], [10.117, 4.784, 8.124], [3.852, 3.66, 6.411], [1.049, 8.034, 7.466], [5.247, 8.44, 10.001], [8.272, 7.332, 5.399], [5.706, 0.946, 7.969], [7.39, 2.096, 9.728], [0.307, 10.172, 8.797], [5.2, 6.271, 7.026], [8.322, 10.027, 5.204], [3.523, 3.583, 7.971], [0.692, 0.921, 9.737], [2.093, 4.468, 11.897], [9.19, 6.257, 11.743], [9.249, 8.496, 12.503], [2.605, 4.09, 5.499], [10.39, 8.672, 8.402], [1.462, 0.279, 11.017], [6.313, 3.288, 14.717], [9.665, 4.758, 11.25], [8.464, 2.105, 10.96], [6.063, 4.906, 14.716], [1.323, 4.971, 5.873], [8.034, 4.657, 5.596], [4.728, 7.453, 6.02], [4.507, 6.543, 8.473], [7.152, 0.854, 8.72], [3.943, 8.838, 6.316], [2.776, 7.688, 10.108], [4.949, 4.838, 6.321], [10.044, 4.83, 9.695], [9.481, 3.463, 7.42], [6.614, 1.457, 5.523], [8.233, 0.871, 7.501], [0.058, 4.29, 5.134], [7.289, 9.99, 9.585], [0.495, 4.635, 12.107], [4.018, 7.93, 9.117], [1.112, 4.947, 7.501], [1.286, 8.006, 5.854], [9.904, 1.73, 10.298], [3.716, 1.965, 10.1], [4.82, 10.1, 5.889], [6.773, 6.34, 7.287], [8.559, 3.645, 11.521], [9.994, 7.891, 9.782], [9.26, 3.594, 5.802], [5.319, 1.043, 6.379], [2.758, 2.93, 9.25], [3.332, 8.528, 12.638], [4.412, 1.57, 11.5], [9.29, 6.03, 7.484], [9.034, 8.709, 5.775], [0.013, 8.662, 5.126], [8.076, 6.075, 6.403], [2.578, 8.879, 5.465], [1.52, 6.485, 5.376], [8.101, 0.973, 5.878], [6.761, 8.981, 12.065], [2.592, 7.437, 11.69], [9.995, 7.666, 11.372], [1.016, 7.799, 11.956], [3.565, 8.89, 7.894], [4.25, 2.17, 5.983], [5.287, 0.315, 11.06], [8.074, 1.121, 12.144], [6.947, 5.433, 23.168], [0.418, 1.96, 21.122], [4.235, 5.67, 23.268], [5.846, 9.526, 18.696], [8.918, 0.544, 18.522], [4.528, 5.998, 18.296], [0.347, 5.153, 18.132], [4.352, 1.767, 23.307], [8.259, 0.318, 23.31], [6.117, 0.208, 17.168], [8.458, 0.721, 15.175], [9.311, 9.163, 19.339], [5.518, 10.485, 14.602], [7.016, 7.36, 22.482], [1.453, 3.626, 21.699], [5.313, 7.383, 23.701], [0.033, 3.55, 23.287], [2.297, 10.144, 15.079], [4.048, 1.709, 16.136], [4.063, 10.068, 15.955], [0.12, 0.108, 13.607], [1.917, 10.188, 12.86], [8.284, 1.508, 20.99], [0.336, 9.197, 17.696], [9.609, 9.14, 23.103], [4.42, 5.085, 14.521], [6.156, 4.776, 18.182], [9.841, 7.248, 19.153], [3.448, 2.529, 17.872], [8.076, 8.118, 23.874], [8.362, 6.243, 21.337], [9.225, 5.17, 22.862], [5.742, 2.016, 21.874], [7.652, 1.983, 19.053], [2.766, 2.176, 22.226], [4.945, 5.457, 21.453], [7.529, 2.781, 17.124], [2.381, 5.082, 22.705], [3.03, 0.059, 23.467], [8.534, 9.073, 21.393], [6.437, 3.938, 21.72], [6.006, 5.398, 16.296], [3.256, 9.611, 21.02], [2.062, 7.019, 20.016], [10.308, 6.83, 23.348], [4.224, 8.996, 22.937], [3.961, 6.202, 16.267], [8.833, 7.089, 14.17], [4.682, 3.717, 23.782], [5.543, 0.077, 23.428], [8.07, 3.357, 22.766], [4.46, 7.995, 15.526], [8.066, 5.432, 17.95], [9.201, 5.372, 19.556], [2.302, 3.762, 19.745], [9.436, 1.862, 22.644], [9.507, 5.663, 15.516], [0.257, 0.412, 23.255], [6.291, 0.54, 19.821], [6.75, 1.427, 15.669], [6.879, 0.177, 21.802], [2.284, 5.474, 18.708], [3.982, 9.269, 17.895], [2.928, 7.41, 23.163], [1.738, 0.28, 21.734], [5.262, 2.991, 18.546], [1.345, 6.887, 21.956], [5.85, 8.831, 21.534], [0.547, 10.204, 20.038], [0.115, 5.169, 21.205], [0.887, 8.856, 22.07], [7.482, 8.533, 18.692], [2.186, 9.133, 19.048], [10.102, 8.27, 15.203], [5.696, 8.317, 13.727], [7.218, 4.072, 19.921], [5.152, 2.749, 12.262], [2.197, 6.864, 17.064], [0.035, 7.111, 16.927], [0.242, 1.982, 16.857], [4.064, 2.808, 14.033], [2.449, 3.517, 13.092], [2.999, 4.301, 17.056], [0.3, 1.529, 18.861], [9.535, 3.806, 16.84], [7.576, 8.52, 14.572], [3.401, 1.017, 12.742], [2.348, 1.048, 18.624], [9.432, 3.192, 19.031], [6.903, 6.015, 13.907], [0.12, 10.468, 15.777], [8.541, 10.186, 13.331]]}, "structure_after_r2SCAN": {"cell_angstrom": [10.5, 10.5, 29.0], "elements": "O O O Si O O Si Si O O O O O O Si O O Si Si O O O Si O O Si Si Si Si O O O Si Si O O O O O O O O O Si O Si O O O O O O Si Si Si O Si O Si O Si O O Si O Si Si O O O O O O O Hf Hf O O O Hf O O O Hf O Hf Hf O O O O Hf O Hf O O Hf O Hf O Hf O O Hf O Hf O O O O O O Hf O O O O Hf Hf Hf O O O O O Hf O Hf O O O Hf Hf Hf O O Hf O Hf O O O O O Lu O Lu O O O Lu O Lu O O Sc Lu O O O O O Lu Sc", "tags": "01010100010011000111100111110000001010000111001100110011100000001111001121211112211112222111111121111222212212222111221122211112121121122122112111111111111111111111", "positions_angstrom": [[1.491, 1.993, 8.748], [2.339, 4.024, 10.349], [9.067, 2.102, 5.242], [6.232, 9.532, 10.636], [9.126, 8.83, 7.4], [2.858, 5.909, 12.071], [10.117, 4.784, 8.124], [3.852, 3.66, 6.411], [1.049, 8.034, 7.466], [5.271, 8.431, 9.973], [8.272, 7.332, 5.399], [5.706, 0.946, 7.969], [7.405, 2.082, 9.74], [0.276, 10.175, 8.814], [5.2, 6.271, 7.026], [8.322, 10.027, 5.204], [3.523, 3.583, 7.971], [0.696, 0.924, 9.732], [2.122, 4.45, 11.902], [9.279, 6.269, 11.763], [9.314, 8.557, 12.443], [2.605, 4.09, 5.499], [10.39, 8.672, 8.402], [1.52, 0.274, 10.974], [6.432, 3.374, 14.587], [9.703, 4.757, 11.252], [8.478, 2.127, 10.97], [6.192, 4.99, 14.569], [1.323, 4.971, 5.873], [8.034, 4.657, 5.596], [4.728, 7.453, 6.02], [4.507, 6.543, 8.473], [7.152, 0.854, 8.72], [3.943, 8.838, 6.316], [2.791, 7.695, 10.101], [4.949, 4.838, 6.321], [10.08, 4.834, 9.699], [9.481, 3.463, 7.42], [6.614, 1.457, 5.523], [8.233, 0.871, 7.501], [0.058, 4.29, 5.134], [7.336, 9.968, 9.531], [0.518, 4.561, 12.119], [4.028, 7.932, 9.106], [1.112, 4.947, 7.501], [1.286, 8.006, 5.854], [9.929, 1.736, 10.34], [3.753, 1.927, 10.031], [4.82, 10.1, 5.889], [6.773, 6.34, 7.287], [8.556, 3.679, 11.507], [10.032, 7.861, 9.767], [9.26, 3.594, 5.802], [5.319, 1.043, 6.379], [2.769, 2.915, 9.238], [3.389, 8.533, 12.611], [4.493, 1.575, 11.412], [9.29, 6.03, 7.484], [9.034, 8.709, 5.775], [0.013, 8.662, 5.126], [8.076, 6.075, 6.403], [2.578, 8.879, 5.465], [1.52, 6.485, 5.376], [8.101, 0.973, 5.878], [6.854, 8.957, 11.973], [2.63, 7.438, 11.68], [10.053, 7.676, 11.35], [1.062, 7.813, 11.957], [3.565, 8.89, 7.894], [4.25, 2.17, 5.983], [5.361, 0.309, 11.004], [8.091, 1.168, 12.178], [7.2, 5.689, 23.036], [0.665, 2.219, 20.994], [4.488, 5.926, 23.135], [6.005, 9.743, 18.66], [9.145, 0.771, 18.392], [4.713, 6.196, 18.143], [0.551, 5.363, 18.02], [4.604, 2.023, 23.175], [8.512, 0.574, 23.177], [6.312, 0.389, 17.107], [8.63, 0.825, 15.148], [9.508, 9.394, 19.211], [5.664, 10.645, 14.526], [7.269, 7.616, 22.349], [1.706, 3.882, 21.566], [5.566, 7.639, 23.568], [0.286, 3.806, 23.155], [2.445, 10.28, 15.013], [4.189, 1.841, 16.095], [4.213, 10.208, 15.871], [0.243, 0.208, 13.54], [2.019, 10.224, 12.802], [8.536, 1.755, 20.858], [0.55, 9.413, 17.578], [9.862, 9.396, 22.97], [4.56, 5.192, 14.372], [6.363, 4.993, 18.054], [10.039, 7.484, 18.992], [3.642, 2.728, 17.808], [8.328, 8.374, 23.742], [8.615, 6.499, 21.204], [9.478, 5.426, 22.729], [5.995, 2.272, 21.742], [7.867, 2.208, 18.914], [3.018, 2.432, 22.093], [5.198, 5.713, 21.32], [7.737, 2.98, 16.992], [2.634, 5.338, 22.572], [3.282, 0.315, 23.334], [8.787, 9.329, 21.26], [6.69, 4.194, 21.587], [6.152, 5.486, 16.149], [3.505, 9.844, 20.89], [2.286, 7.258, 19.884], [10.561, 7.086, 23.215], [4.477, 9.252, 22.805], [4.12, 6.313, 16.114], [8.939, 7.204, 14.114], [4.935, 3.973, 23.65], [5.796, 0.333, 23.295], [8.323, 3.613, 22.634], [4.594, 8.141, 15.453], [8.255, 5.682, 17.83], [9.418, 5.6, 19.413], [2.552, 4.01, 19.638], [9.689, 2.118, 22.512], [9.709, 5.814, 15.413], [0.51, 0.668, 23.122], [6.515, 0.791, 19.71], [6.92, 1.554, 15.579], [7.132, 0.433, 21.669], [2.494, 5.699, 18.573], [4.16, 9.49, 17.811], [3.181, 7.666, 23.031], [1.991, 0.536, 21.602], [5.46, 3.218, 18.439], [1.598, 7.143, 21.823], [6.102, 9.087, 21.402], [0.728, 10.431, 19.941], [0.352, 5.416, 21.072], [1.14, 9.112, 21.938], [7.652, 8.778, 18.637], [2.366, 9.35, 18.94], [10.177, 8.462, 15.116], [5.804, 8.407, 13.654], [7.442, 4.289, 19.786], [5.225, 2.786, 12.132], [2.381, 7.034, 16.914], [0.234, 7.31, 16.801], [0.492, 2.183, 16.768], [4.208, 2.836, 13.944], [2.518, 3.536, 13.119], [3.166, 4.475, 16.953], [0.501, 1.758, 18.785], [9.762, 3.987, 16.705], [7.659, 8.613, 14.531], [3.499, 1.046, 12.669], [2.559, 1.282, 18.651], [9.648, 3.414, 18.893], [7.047, 6.104, 13.79], [0.281, 10.668, 15.715], [8.703, 10.263, 13.333]]}, "run_times": ["melt and quench of 2 cells with the learned potential PET-MAD, 64 runs (164 atoms): 2,024 to 5,140 s each on 4 vCPUs (AMD EPYC, Intel Xeon).", "r²SCAN relaxation, 128 runs (164 atoms): 130 to 1,020 s each on 16 vCPUs (AMD EPYC, Intel Xeon).", "HSE06 single point, 4 runs (164 atoms): 425 to 596 s each on 16 vCPUs (AMD EPYC)."]}